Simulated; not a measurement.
{"formula": "SiP", "space_group": "C2/m", "property": "band gap", "method": {"name": "HSE06, without phonons or spin–orbit coupling, but for the values that name the coupling", "program": "dft", "known_error": "In our tests on 150 semiconductors to which it gave 1 to 4 eV, HSE06 missed the measured gap by 0.3 eV on average, and was up to about 1 eV too narrow in ionic ones."}, "notes": ["HSE06's band edges were sought on its k-mesh, at points where the ground state's bands lie at or near their edges, and where its own levels pointed to a narrower gap. So a place that symmetry doesn't fix is usually taken from those bands, and is only rough.", "Coordinates of k are in the reciprocal axes of the conventional cell."], "structure": {"cell": {"a": 15.845, "b": 3.523, "c": 9.346, "beta": 107.67}, "sites": [["Si", "4i", 0.0686, 0, 0.0941], ["Si", "4i", 0.2597, 0, 0.7059], ["Si", "4i", 0.3676, 0, 0.5818], ["P", "4i", 0.0427, 0, 0.3226], ["P", "4i", 0.3342, 0, 0.3289], ["P", "4i", 0.3501, 0, 0.9458]], "relaxed_in": "r²SCAN+rVV10", "starting_structure": "a calculated one from the Alexandria database"}, "values": {"band_gap_eV": 1.62, "gap_type": "indirect", "valence_top_at": "near k = (1, 0.07, 0)", "conduction_bottom_at": "near k = (0.18, 0.36, 0.47)", "least_direct_gap_eV": 1.69, "least_direct_gap_at": "zone-boundary point k = (1, 0, 0)", "band_gap_with_spin_orbit_eV": 1.62}, "measured": ["Measured on SiP (Cmc21): band gap 1.71 eV."], "ground_state": {"method": "r²SCAN+rVV10", "program": "dft", "energy_above_hull_meV_per_atom": 0, "band_gap_eV": 1.17, "magnetic_order": "none"}, "notes_on_the_results": {"notes": ["Spin–orbit coupling doesn't change the gap in r²SCAN on this structure, and so is taken not to change HSE06's."]}, "run_times": {"this_property": ["HSE06 single point with band energies (12 atoms, 60 k-points, bands at 6 k-points): 14 s on 16 vCPUs (AMD EPYC).", "r²SCAN single point, 2 runs (12 atoms): 8 s (60 k-points) and 9 s (180 k-points) on 4 vCPUs (AMD EPYC).", "r²SCAN single point with band energies (12 atoms, 60 k-points, bands at 100 k-points): 8 s on 16 vCPUs (AMD EPYC).", "r²SCAN single point with band energies, 2 runs (12 atoms, 60 k-points): 8 s (bands at 10 k-points) and 15 s (bands at 55 k-points) on 4 vCPUs (AMD EPYC).", "r²SCAN+SOC single point with band energies (12 atoms, 60 k-points, with a search for the band edges over many further k-points): 13 s on 16 vCPUs (AMD EPYC).", "Together these used 12 vCPU-minutes.", "Of these, the runs added for a study of the band edges with spin–orbit coupling (methods run: r²SCAN, r²SCAN+SOC) used 8.3 vCPU-minutes.", "A calculation may also rest on runs that weren't added for it."]}}